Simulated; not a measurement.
{"formula": "YFeW2O8", "space_group": "P-1", "property": "orbital make-up of the electronic states", "method": {"name": "r²SCAN+U (U = 2.5 eV on Fe and 3 eV on W), with Löwdin's projections of the states", "program": "our DFT code", "known_error": "In our tests on eleven compounds of Cr to Ni, VASP's U, which acts on other orbitals than our DFT code's, gave the d states 1 to 9 points more of the valence edge, in one made the lowest empty state another band's, and moved the d states' centre up by up to 0.4 eV and the anion's p down by up to 0.6 in the five where those were compared, while another choice of orbitals often changes a share by 10 to 60% of itself."}, "notes": ["Our DFT code projects the states on free atoms' orbitals, made orthogonal by Löwdin's method, and our own script averages over energy, so counts and shares are approximate.", "A shell's centre is the mean energy of the middle 80% of its filled states, over all its element's atoms, and its marks are the means around their 10% and 90% points. Its count includes its share of the bonds, so a formally empty shell has one too.", "What a shell has below the lowest energy that is counted, as in the 2s bands of N, O and F, is left out, so its count can be short.", "Energies are from the valence-band top, and states are counted down to −12 eV. A shell may have gaps between its marks, so its centre is a mean and needn't be a level. Weight in a distant band can pull a mark far out, and the centre too.", "The U lowers the filled states of the shell that it acts on and raises the empty ones, so these figures depend on its size.", "The shares of the highest filled and the lowest empty state are means over any states that are degenerate with them. Those within 0.3 eV can differ, since a flatter band nearby can outweigh that state.", "The rest of the states lies in shells that aren't named, such as most elements' outer s, or in no orbital, as between the atoms. Most metals' empty p shells aren't projected on, so their neighbours' counts and shares take in part of that weight.", "The d shell of Y is wide enough to take in part of the neighbours' states, so its weight in the filled states can be too high.", "These states are calculated without spin–orbit coupling, which would split W 5d.", "The remaining notes are on the crystal's structure and ground state.", "The gap in r²SCAN+U may be too narrow, but a U on Mo or W can also open a gap in a crystal that is really a metal.", "The magnetic orders were compared without spin–orbit coupling, which is strong on W, and can change which is lowest.", "r²SCAN+U can choose the wrong magnetic order, or give one to a crystal that really has none."], "caution": "The crystal's structure or ground state is in some doubt; see the notes after the results.", "values": {"filled_shells": {"Y 4d": {"electrons_per_atom": 1.1, "centre_eV": -5.61, "lower_mark_eV": -7.7, "upper_mark_eV": -3.3}, "Fe 3d": {"electrons_per_atom": 6.2, "centre_eV": -4.21, "lower_mark_eV": -6.9, "upper_mark_eV": -1.2}, "W 5d": {"electrons_per_atom": 3.1, "centre_eV": -6.36, "lower_mark_eV": -8.0, "upper_mark_eV": -2.3}, "O 2p": {"electrons_per_atom": 4.9, "centre_eV": -5.11, "lower_mark_eV": -7.5, "upper_mark_eV": -3.2}}, "shares_within_0.3_eV_of_the_valence_band_top_percent": {"W 5d": 50, "O 2p": 38, "Y 4d": 4, "Fe 3d": 3, "the rest": 5}, "shares_within_0.3_eV_of_the_conduction_band_bottom_percent": {"W 5d": 69, "O 2p": 21, "Y 4d": 3, "Fe 3d": 3, "the rest": 5}, "shares_of_the_highest_filled_state_percent": {"W 5d": 49, "O 2p": 39, "Y 4d": 5, "Fe 3d": 4, "the rest": 3}, "shares_of_the_lowest_empty_state_percent": {"W 5d": 71, "O 2p": 18, "Y 4d": 4, "Fe 3d": 2, "the rest": 5}}, "structure": {"cell": {"a": 5.047, "b": 5.713, "c": 10.049, "alpha": 90.96, "beta": 84.73, "gamma": 88.66}, "sites": [["Y", "2i", 0.229, 0.2067, 0.2613], ["Fe", "2i", 0.2507, 0.2018, 0.7348], ["W", "2i", 0.2456, 0.6812, 0.4898], ["W", "2i", 0.2497, 0.6807, 0.0063], ["O", "2i", 0.0237, 0.4429, 0.6217], ["O", "2i", 0.0447, 0.3905, 0.0951], ["O", "2i", 0.0811, 0.8706, 0.1331], ["O", "2i", 0.1275, 0.9134, 0.6157], ["O", "2i", 0.3998, 0.8778, 0.8884], ["O", "2i", 0.3913, 0.8725, 0.3526], ["O", "2i", 0.4548, 0.3865, 0.4036], ["O", "2i", 0.4667, 0.4089, 0.891]], "relaxed_in": "r²SCAN+U (U = 2.5 eV on Fe and 3 eV on W)", "starting_structure": "a calculated one from the Materials Project"}, "ground_state": {"method": "r²SCAN+U", "program": "our DFT code", "energy_above_hull_meV_per_atom": 32, "magnetic_order": "antiferromagnetic"}, "notes_on_the_results": {"notes": ["The remaining notes are on the crystal's structure and ground state.", "The electrons with a U may settle in several states, and this is the lowest that a search found in this cell.", "A U works against bonds between atoms of Mo or W, and favours moments in their place: in our tests with r²SCAN, it removed the pairs of MoO₂'s measured structure, and took the real La₂Mo₂O₇ from 9 to 67 meV per atom above the hull. Here such atoms have moments and lie near enough to bond, so those moments, the structure and any gap may be false, and the crystal may seem more stable than it is."]}, "run_times": {"this_property": ["Our DFT code, r²SCAN+U single point with density of states (48 atoms, 60 k-points, 360-point k-mesh for the density of states, spin-polarised): 8.7 min on 16 vCPUs (AMD EPYC)."]}}